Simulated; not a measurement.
{"formula": "CaBi(BO3)2", "space_group": "R-3", "property": "relaxed structure and formation energy", "method": {"name": "r²SCAN", "program": "dft", "known_error": "On oxides and halides in our tests, it missed measured formation enthalpies by 0.07 eV per atom and volumes by 1% on average. Its competing phases and elements may have used any of our builds. Put on one zero, their energies agreed within 0.13 meV per atom in nine of ten, but about one magnetic run in fifty ended in another state."}, "notes": ["A learned potential took the relaxation's first steps, and DFT finished it. No distortion of lower symmetry was looked for, except any that an order of spins or orbitals brings, so the crystal may be unstable against one.", "The values with spin–orbit coupling rest on a further run, with no atom moved and the spins started along c. All the others leave it out. In our tests on four compounds of Pb, formation energies lay 0.12 eV per atom below measured enthalpies on average without the coupling, and 0.03 below with it.", "Without spin–orbit coupling, which lowers free atoms of Tl, Pb, Bi and Po, the cohesive energy is too high.", "Our list of phases has no other structure of this formula, so none was compared.", "Its gap is called direct or indirect in the zone of the magnetic cell, which is twice as large as the crystal's primitive cell and folds its bands.", "r²SCAN can choose the wrong magnetic order, or give one to a crystal that really has none."], "caution": "Some of these results are doubtful; see the notes after them.", "structure": {"cell": {"a": 5.021, "c": 16.737}, "sites": [["Ca", "3a", 0, 0, 0], ["Bi", "3b", 0, 0, 0.5], ["B", "6c", 0, 0, 0.2445], ["O", "18f", 0.0023, 0.2752, 0.246]], "relaxed_in": "r²SCAN", "before_relaxation": {"source": "a calculated one from the Alexandria database", "space_group": "R-3", "cell": {"a": 5.082, "c": 16.991}, "sites": [["Ca", "3a", 0, 0, 0], ["Bi", "3b", 0, 0, 0.5], ["B", "6c", 0, 0, 0.2447], ["O", "18f", 0.0004, 0.2728, 0.2462]]}}, "values": {"formation_energy_eV_per_atom": -2.34, "energy_above_hull_meV_per_atom": 45, "cohesive_energy_eV_per_atom": 5.72, "band_gap_eV": 0.32, "gap_is_direct": false, "least_direct_gap_eV": 0.58, "density_g_per_cm3": 5.0, "volume_Å3_per_atom": 12.18, "magnetic_order": "antiferromagnetic", "kind_of_order_is_decided_in_this_method": true, "net_moment_μB_per_formula_unit": 0.0, "formation_energy_with_spin_orbit_eV_per_atom": -2.288, "band_gap_with_spin_orbit_eV": 0.32, "dimensions_of_bonding": 3, "is_polar": false, "nearest_neighbours_Å": {"B–O": 1.38, "Bi–O": 2.26, "Ca–O": 2.36}, "neighbours": {"Ca": "6 O at 2.36 Å [CaO₆ octahedron, angles 86 to 94°]", "Bi": "6 O at 2.26 Å [BiO₆ octahedron]", "B": "3 O at 1.38 Å", "O": "1 B at 1.38 Å, 1 Bi at 2.26 Å and 1 Ca at 2.36 Å"}, "lowest_mixture_of_other_formulas": [{"formula": "CaBi2O(BO3)2", "space_group": "Pnma", "share_of_atoms": 0.6, "formation_energy_eV_per_atom": -2.261, "structure_is_from": "the Materials Project"}, {"formula": "CaB2O4", "space_group": "Pccn", "share_of_atoms": 0.35, "formation_energy_eV_per_atom": -2.935, "structure_is_from": "the Materials Project"}, {"formula": "O2", "space_group": "C2/m", "share_of_atoms": 0.05, "formation_energy_eV_per_atom": -0.028, "structure_is_from": "the Materials Project"}], "energy_above_that_mixture_meV_per_atom": 45}, "notes_on_the_results": {"notes": ["The hull is built from a list of measured and predicted phases of these elements, in the same method. Most of those were relaxed by a learned potential and then loosely by DFT, which in a few left the potential's cell as it was. Unlike the crystal, the competing phases and elements weren't searched for opposed orders of spins that no one atom holds, which could lower some of them.", "The formation energy is relative to fcc Ca, rhombohedral Bi, α-rhombohedral B and O₂ molecules.", "Each spin is spread over several atoms or lies between them. The spin density's absolute value adds up to 1.11 μB per formula unit, and the moments within atomic spheres, without their signs, to 0.72. The state that counts as parallel spins has a net moment of 1.00 μB per formula unit.", "Spin–orbit coupling changes the gap by at most a third, and on average narrows the direct gaps by under a third of the least one, so the bands are taken not to be inverted by it.", "In r²SCAN, a gap as narrow as this crystal's is often half the real one, or less.", "By the formula's charges, its Bi has a partly filled s shell, so in the real crystal those ions may split into two valences, and have no moments. In our tests the lowest forms of BaBiO₃, SrBiO₃ and BiO₂ had two Bi sites and no moments."]}, "run_times": {"relaxation_and_ground_state": ["The learned potential PET-MAD, first guess at the structure, which DFT may not use (10 atoms): 12 s on 4 vCPUs (AMD EPYC).", "r²SCAN single point, 20 runs: from 6 s (10 atoms, 4×4×4 k-mesh, spin-polarised, light settings) to 1.7 min (20 atoms, 400 k-points, spin-polarised) on 4 vCPUs, summing to 14 min.", "r²SCAN relaxation, 2 runs (10 atoms): 10 s (196 k-points, spin-polarised, 5 steps) and 11 s (700 k-points, 4 steps) on 16 vCPUs (AMD EPYC).", "r²SCAN single point with band energies, 3 runs (20 atoms, spin-polarised): from 34 s (50 k-points, bands at 10 k-points) to 5.6 min (200 k-points, bands at 119 k-points) on 4 vCPUs (Intel Xeon), summing to 7.5 min.", "r²SCAN+SOC single point with band energies (20 atoms, 50 k-points, bands at 10 k-points): 5.0 min on 4 vCPUs (Intel Xeon).", "r²SCAN+SOC single point with band energies (20 atoms, 50 k-points, with a search for the band edges over many further k-points): 9.6 min on 16 vCPUs (Intel Xeon).", "Together these used 4.4 vCPU-hours."]}}